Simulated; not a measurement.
{"material": "amorphous La₂O₃", "defect": "Ce in place of La", "method": "These results are calculated by density functional theory, in the hybrid HSE06 unless a key names another functional. The film is modelled by 6 periodic cells, with no surface, which were chosen from 9 for a low energy and a wide gap. First the learned potential PET-MAD-S 1.6 quenched them from the melt at about 400 K/ps, with springs to keep hot anions from pairing. r²SCAN then aged each by keeping whichever of over 100 local disturbances lowered it, and r²SCAN+rVV10 relaxed it to zero stress. Plain r²SCAN then relaxed its atoms once more. Each site is a random La atom of a cell. The film only relaxes about the defect, and isn't melted or annealed with it, so an impurity that was there during growth may be bonded otherwise. Our plane-wave PAW DFT code relaxed each charge at fixed volume and spin, first in r²SCAN (500 eV) from distorted starts and from the neighbouring charges' structures, and then in HSE06 (450 eV) from the best of those, at Γ. Spin–orbit coupling and zero-point motion are left out. Charged cells have Kumagai and Oba's correction, and vertical levels that of Gake et al., both in our own code, with the film's dielectric constants from perturbation theory in r²SCAN, at Γ in one to three of its cells.", "known_error": "In our tests, mostly on vacancies, H and main-group guests in oxides and nitrides, a site's thermodynamic level in HSE06 moved by 0.05 eV in VASP at the same structures (root mean square), by 0.2 in a cell four times as large, and by 0.2 with 60% more starts, which moved a mean of six sites by 0.1. Most hardly moved, and a few by 1 eV or more. Those starts moved HSE06's vertical levels by 0.4 eV, and formation energies in both HSE06 and r²SCAN by 0.2, apart from two sites in Si₃N₄. Where we compared them, HSE06's gaps of such cells lay from about 1.5 eV under measured ones (SiO₂ and AlN) to about 1 over (Nb₂O₅), so whether a level near an edge is in a real film's gap isn't settled.", "check_against_measurements": "In HSE06, eleven vertical levels in amorphous oxides were 0.9 eV from measured absorption, photoemission and detrapping energies (root mean square), which misses our bar of 0.6, though an absorption also has the attraction that these leave out. The error in a change was 1.2 eV, against 2.1 for predicting none. HSE06's thermodynamic levels in two silicate glasses failed against redox potentials in melts: under 80% of pairs were in order, and changes were worse than predicting none. A melt compensates each charge and these cells don't, and the errors follow the defect's charge, by about 1 eV for each unit.", "definitions": "A level is the Fermi level at which two relaxed charges are equal in energy, whatever barrier lies between them. A vertical level keeps the atoms of its first charge, and has no attraction between electron and hole. Each method's edges are its own highest filled and lowest empty levels of the same cell with nothing added. They can be tail states, and they and the film's own traps can lie on the miscoordinated atoms that a fast quench leaves. U is the level at which a charge gains an electron less that at which it loses one. It is given only at sites where every carrier is on or beside the defect, and the spin on the Ce changes in both steps with no bond between anions made or broken, so its mean needn't be the difference of the mean levels. A carrier counts as spread if under about half of it lies in a sphere of 15 atoms' volume. So small a cell can't hold a shallow, hydrogen-like state. A state with no unpaired electron is spin-restricted. Each method has its own state of each charge, which is the lowest that it found, except that one with a spread carrier has to be 0.7 eV lower to count, and one with a carrier trapped elsewhere 0.5 eV. Charges that weren't tried can be lower, as the film itself can trap further carriers. A bond is any contact within 0.45 Å of the covalent radii's sum that no third atom bridges at over 80°. Formation energies have the Fermi level at the method's own valence edge, and exchange atoms with fcc Ce and double hcp La. They leave out what the glass itself gained, where undoing the defect shows a gain. If the Ce held all the change, its formal valence would be the charge plus 3. An atom's spin or share is that in its Voronoi cell.", "charges_tried": ["+1", "0", "−1"], "site": "1 of 6", "place_angstrom": [6.44, 10.21, 0.36], "bonds_of_the_La_that_was_there_in_r2scan": "O at 2.34, O at 2.40, O at 2.42, O at 2.44, O at 2.47, O at 2.50 Å", "the_host_cells_atoms_by_number_of_bonds_in_r2scan": {"La": {"5": 2, "6": 22, "7": 17, "8": 1}, "O": {"3": 2, "4": 44, "5": 15, "6": 2}}, "structure_before_relaxing_made_from_the_r2scan_host": {"lattice_angstrom": [[12.027, 0.23, 0.23], [0.225, 12.414, -0.317], [0.245, -0.328, 12.133]], "positions_angstrom": {"La1": [8.21, 11.82, 6.51], "La2": [6.06, 0.1, 10.28], "La3": [2.31, 11.12, 9.7], "La4": [4.23, 10.18, 3.52], "La5": [5.82, 3.58, 11.82], "La6": [10.24, 11.91, 10.28], "La7": [8.06, 4.83, 2.61], "La8": [2.68, 5.59, 10.48], "La9": [1.64, 2.22, 10.28], "La10": [10.46, 7.85, 5.32], "La11": [8.44, 8.94, 8.68], "La12": [3.69, 0.41, 1.14], "La13": [8.68, 6.9, 11.78], "La14": [6.08, 7.59, 5.55], "La15": [1.89, 1.33, 4.78], "La16": [4.69, 2.47, 7.89], "La17": [1.86, 6.72, 3.96], "La18": [10.92, 2.04, 8.06], "La19": [7.89, 3.05, 5.91], "La20": [10.48, 9.98, 0.78], "La21": [12.02, 8.44, 9.94], "La22": [5.65, 0.74, 4.33], "La23": [10.21, 0.74, 4.25], "La24": [6.69, 5.4, 8.74], "La25": [4.8, 11.11, 6.89], "La26": [12.77, 10.44, 3.64], "La27": [10.15, 3.08, 11.61], "La28": [5.02, 7.0, 1.94], "La29": [11.16, 4.2, 4.68], "La30": [8.05, 9.98, 3.64], "La31": [2.45, 8.18, 7.1], "La32": [12.13, 0.87, 1.32], "La33": [2.09, 3.74, 1.67], "La34": [11.43, 6.48, 1.63], "La35": [10.75, 5.68, 8.29], "La36": [7.64, 1.15, 1.41], "La37": [1.79, 4.49, 6.97], "La38": [4.96, 8.41, 9.93], "La39": [-0.36, 10.62, 6.63], "La40": [4.68, 4.27, 4.52], "La41": [2.13, 8.89, 0.52], "O42": [6.67, 15.31, 3.55], "O43": [10.18, 0.83, 12.66], "O44": [6.18, 3.08, 9.66], "O45": [8.02, 11.68, 11.45], "O46": [12.71, 5.19, 3.24], "O47": [3.74, 9.72, 8.36], "O48": [10.08, 10.51, 5.04], "O49": [8.19, 8.41, 5.53], "O50": [3.61, -0.27, 5.23], "O51": [4.93, 5.98, 10.16], "O52": [11.24, 11.61, 2.31], "O53": [4.13, 9.05, 5.65], "O54": [0.99, 9.72, 8.24], "O55": [7.79, 3.27, 0.75], "O56": [0.81, 8.76, 5.38], "O57": [8.37, 9.17, 1.33], "O58": [9.26, 3.05, 3.93], "O59": [9.66, 4.15, 6.99], "O60": [2.84, 3.67, 8.86], "O61": [6.36, 1.2, 6.61], "O62": [0.34, 0.31, 9.21], "O63": [3.15, 6.08, 5.79], "O64": [12.26, -0.14, 5.5], "O65": [0.18, 1.83, 3.12], "O66": [6.65, 5.93, 0.74], "O67": [6.82, 10.91, 8.23], "O68": [5.76, 1.3, 12.34], "O69": [12.46, 2.97, 6.36], "O70": [11.65, 3.73, 9.54], "O71": [9.92, 6.11, 3.69], "O72": [10.47, 8.05, 7.76], "O73": [12.19, 3.25, 0.33], "O74": [6.25, 5.93, 3.83], "O75": [5.4, -0.7, 2.39], "O76": [9.75, 11.13, 8.1], "O77": [3.37, 2.08, 2.91], "O78": [2.57, 8.07, 10.4], "O79": [2.37, 11.26, 1.96], "O80": [3.37, 2.91, 5.96], "O81": [1.17, 6.3, 8.57], "O82": [11.95, 6.03, 6.03], "O83": [6.0, 8.74, 3.21], "O84": [3.52, 5.35, 2.78], "O85": [7.18, 8.46, 10.69], "O86": [1.92, 6.2, 12.65], "O87": [3.96, 0.41, 8.9], "O88": [8.23, 12.45, 3.33], "O89": [9.57, 5.42, 0.74], "O90": [2.79, 8.46, 2.81], "O91": [9.47, 1.61, 9.86], "O92": [2.41, 12.83, 11.41], "O93": [6.44, 10.93, 5.06], "O94": [6.06, 4.38, 6.74], "O95": [6.32, 7.57, 7.95], "O96": [8.83, 6.16, 9.56], "O97": [11.71, 8.67, 2.54], "O98": [3.4, 3.55, 11.76], "O99": [4.47, 8.76, 0.38], "O100": [9.95, 9.49, 10.46], "O101": [0.57, 10.22, 11.31], "O102": [11.13, 7.52, 11.95], "O103": [4.73, -1.43, 11.38], "O104": [9.4, 1.2, 6.42], "Ce105": [6.44, 10.21, 0.36]}}, "gap_in_hse06_ev": 4.92, "gap_in_r2scan_ev": 3.86, "levels": [{"charges": "+1/0", "above_valence_edge_in_hse06_ev": 2.68, "below_conduction_edge_in_hse06_ev": 2.24, "above_valence_edge_in_r2scan_ev": 2.35}, {"charges": "0/−1", "above_valence_edge_in_hse06_ev": 4.41, "below_conduction_edge_in_hse06_ev": 0.51, "above_valence_edge_in_r2scan_ev": 3.59, "notes_on_hse06": ["Here a carrier lies mainly on the film's atoms beyond the defect's first neighbours at charge −1, in a trap that the film has anyway or that the defect made."]}], "vertical_levels": [{"from_charge": "+1", "to_charge": "0", "above_valence_edge_in_hse06_ev": 4.01, "below_conduction_edge_in_hse06_ev": 0.91}, {"from_charge": "0", "to_charge": "+1", "above_valence_edge_in_hse06_ev": 1.35, "below_conduction_edge_in_hse06_ev": 3.57}], "states_in_hse06": [{"charge": "+1", "unpaired_electrons": 0, "lowest_of_the_charges_tried_at_fermi_levels": "below 2.68 eV", "formation_energy_in_r2scan_ev": -2.4, "correction_included_in_hse06_ev": 0.06, "bonds_of_the_added_Ce": "O at 2.16, O at 2.26, O at 2.26, O at 2.28, O at 2.29, O at 2.29 Å", "unpaired_electrons_tried_in_either_method": [0], "starts": {"HSE06": 1, "r²SCAN": 6}, "largest_force_ev_per_angstrom": 0.021, "relaxed_positions_of_atoms_that_moved_over_0.15_angstrom": {"O57": [8.22, 9.3, 1.26], "O75": [5.49, -0.82, 2.28], "O77": [3.26, 2.01, 2.82], "O99": [4.63, 8.84, 0.44], "O103": [4.88, -1.49, 11.43]}}, {"charge": "0", "unpaired_electrons": 1, "carriers": "on or beside the defect", "lowest_of_the_charges_tried_at_fermi_levels": "above 2.68 eV and below 4.41 eV", "formation_energy_in_r2scan_ev": -0.04, "bonds_of_the_added_Ce": "O at 2.30, O at 2.37, O at 2.41, O at 2.41, O at 2.44, O at 2.46 Å", "atoms_with_most_spin": [{"atom": "Ce105", "spin": 0.99}], "unpaired_electrons_tried_in_either_method": [1], "starts": {"HSE06": 1, "r²SCAN": 8}, "largest_force_ev_per_angstrom": 0.048}, {"charge": "−1", "unpaired_electrons": 2, "carriers": "some trapped elsewhere in the film", "lowest_of_the_charges_tried_at_fermi_levels": "above 4.41 eV", "formation_energy_in_r2scan_ev": 3.55, "correction_included_in_hse06_ev": 0.05, "bonds_of_the_added_Ce": "O at 2.32, O at 2.38, O at 2.40, O at 2.41, O at 2.43, O at 2.44 Å", "atoms_with_most_spin": [{"atom": "Ce105", "spin": 0.99}, {"atom": "La10", "spin": 0.15, "from_the_added_atom_angstrom": 6.9, "bonds": "O at 2.36, O at 2.40, O at 2.44, O at 2.45, O at 2.77, O at 2.79 Å"}, {"atom": "O59", "spin": 0.11, "from_the_added_atom_angstrom": 8.6, "bonds": "La at 2.26, La at 2.33, La at 2.40, La at 2.86 Å"}], "other_minima": [{"uncorrected_energy_over_this_in_hse06_ev": 0.17, "unpaired_electrons": 2}], "unpaired_electrons_tried_in_either_method": [2], "starts": {"HSE06": 2, "r²SCAN": 11}, "largest_force_ev_per_angstrom": 0.04, "relaxed_positions_of_atoms_that_moved_over_0.15_angstrom": {"La10": [10.33, 7.75, 5.44], "O48": [10.17, 10.49, 4.91], "O49": [8.18, 8.69, 5.62], "O59": [9.75, 3.9, 7.13], "O77": [3.24, 2.04, 2.81], "O96": [8.78, 5.94, 9.71], "O97": [11.92, 8.75, 2.22]}}]}